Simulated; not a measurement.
{"formula": "P", "space_group": "P-3m1", "property": "Seebeck coefficient against doping and temperature", "of": {"carriers": "electrons"}, "method": {"name": "Boltzmann equation at a constant relaxation time, on HSE06's bands with spin–orbit coupling, as our own script fitted them to its levels and r²SCAN's", "program": "The DFT code and BoltzTraP2 26.3.1", "known_error": "In our tests on 16 doped crystals with gaps under 1 eV in r²SCAN, it missed 66 measured coefficients by 20 μV/K in the median, and nine in ten by under 70."}, "notes": ["BoltzTraP2 interpolated the bands from 797 k-points that symmetry leaves distinct, and misses further points near the edges by about 1 meV.", "Each mass is that of one parabolic band with as many electrons and the same conductivity or Seebeck coefficient. Those are of the electrons alone, and count the undoped crystal's own among them.", "The values without an axis are for grains of all orientations side by side.", "While one sign of carrier conducts, the coefficient depends on how the relaxation time changes with energy, and not on its length. The second set of values has scattering in proportion to the density of states, which in doped crystals missed measurements by more, nearly always falling short, and sometimes had the wrong sign.", "Doping only moves the Fermi level in the static crystal's bands, which is crude at 10²¹ per cm³. Phonon drag and polarons are left out, and whether the crystal can be so doped or so heated isn't calculated."], "caution": "Some of these results are doubtful; see the notes after them.", "structure": {"cell": {"a": 3.27, "c": 4.658}, "sites": [["P", "2d", "1/3", "2/3", 0.1317]], "relaxed_in": "r²SCAN+rVV10", "starting_structure": "a calculated one from the Alexandria database"}, "values": {"net_doping_per_cm3": [1e+18, 1e+19, 1e+20, 1e+21], "seebeck_coefficient_microvolt_per_K": {"300 K": [-510, -314, -138, -50], "600 K": [-611, -416, -229, -95], "900 K": [-368, -472, -292, -134]}, "seebeck_coefficient_with_scattering_by_density_of_states_microvolt_per_K": {"300 K": [-456, -262, -94, -27], "600 K": [-543, -348, -160, -49], "900 K": [-313, -395, -214, -77]}, "seebeck_coefficient_by_axis_microvolt_per_K": {"a": {"300 K": [-511, -315, -138, -51], "600 K": [-614, -417, -229, -96], "900 K": [-575, -482, -293, -135]}, "c": {"300 K": [-508, -312, -136, -49], "600 K": [-595, -413, -226, -90], "900 K": [175, -412, -284, -122]}}, "conductivity_over_relaxation_time_1e18_per_ohm_m_s": {"300 K": [0.1, 1.0, 10, 84], "600 K": [0.099, 0.98, 9.6, 84], "900 K": [0.21, 0.94, 9.1, 83]}, "conductivity_over_relaxation_time_by_axis_1e18_per_ohm_m_s": {"a": {"300 K": [0.13, 1.3, 13, 110], "600 K": [0.13, 1.3, 12, 110], "900 K": [0.23, 1.2, 12, 110]}, "c": {"300 K": [0.043, 0.43, 4.1, 34], "600 K": [0.04, 0.39, 3.8, 33], "900 K": [0.18, 0.39, 3.6, 31]}}, "undoped_seebeck_coefficient_microvolt_per_K": {"600 K": -268, "900 K": -201}, "undoped_seebeck_coefficient_with_scattering_by_density_of_states_microvolt_per_K": {"600 K": -338, "900 K": -164}, "undoped_seebeck_coefficient_by_axis_microvolt_per_K": {"a": {"600 K": -747, "900 K": -548}, "c": {"600 K": 479, "900 K": 350}}, "undoped_conductivity_over_relaxation_time_1e18_per_ohm_m_s": {"600 K": 0.0077, "900 K": 0.18}, "undoped_conductivity_over_relaxation_time_by_axis_1e18_per_ohm_m_s": {"a": {"600 K": 0.007, "900 K": 0.16}, "c": {"600 K": 0.009, "900 K": 0.21}}, "undoped_carriers_of_each_sign_per_cm3": {"600 K": 5.1e+16, "900 K": 1.2e+18}, "fermi_level_above_the_conduction_band_bottom_eV": {"300 K": [-0.09, -0.03, 0.06, 0.25], "600 K": [-0.23, -0.11, 0.02, 0.24], "900 K": [-0.36, -0.23, -0.04, 0.22]}, "conductivity_mass_in_electron_masses": {"300 K": [0.27, 0.27, 0.28, 0.33], "600 K": [0.29, 0.29, 0.29, 0.34], "900 K": [0.31, 0.31, 0.31, 0.34]}, "seebeck_mass_in_electron_masses": {"300 K": [1.1, 1.1, 1.2, 1.7], "600 K": [1.3, 1.3, 1.3, 1.7], "900 K": [1.4, 1.4, 1.5, 1.7]}, "highest_power_factor_over_relaxation_time_1e10_W_per_m_K2_s": {"300 K": 22, "600 K": 76, "900 K": 150}, "doping_at_that_power_factor_per_cm3": {"300 K": 8e+20, "600 K": 1e+21, "900 K": 1e+21}, "seebeck_coefficient_at_that_power_factor_microvolt_per_K": {"300 K": -55, "600 K": -95, "900 K": -134}, "with_a_coefficient_of_at_least_100_microvolt_per_K": {"highest_power_factor_over_relaxation_time_1e10_W_per_m_K2_s": {"300 K": 20, "600 K": 76}, "doping_at_that_power_factor_per_cm3": {"300 K": 1e+20, "600 K": 9e+20}, "seebeck_coefficient_at_that_power_factor_microvolt_per_K": {"300 K": -117, "600 K": -100}}, "gap_of_these_bands_eV": 0.81}, "ground_state": {"method": "r²SCAN+rVV10", "program": "dft", "energy_above_hull_meV_per_atom": 53, "magnetic_order": "none"}, "notes_on_the_results": {"notes": ["The bands are r²SCAN's, corrected by a fit to HSE06's own levels at 108 k-points. Near the edges the fit misses a point that is left out of it by about 1 meV, on average.", "The bands have a gap of 0.81 eV, against a gap of 0.36 eV in r²SCAN with spin–orbit coupling.", "Within 0.3 eV of their bottom, the conduction bands have minima at a point near k = (0, 0.38, 0.11) (2 valleys), at a point near k = (0, 0.38, 0.11) (4 valleys) and at a point near k = (0.33, 0.31, 0.48) (2 valleys, 0.17 eV higher). Here k is in the reciprocal axes of the conventional cell. Valleys with a barrier of under 15 meV between them count as one.", "The undoped crystal's own electrons and holes change the coefficient by 10 μV/K or more up to 10¹⁹ per cm³ at 900 K, and the second set's often at heavier doping and lower temperature too. Those values hang on the gap, and on giving electrons and holes the same relaxation time.", "The undoped values hang on the gap, and the coefficient above all on the assumption that electrons and holes have the same relaxation time. At 600 K they hold only for a perfect crystal, since a real one's defects can outnumber so few carriers. At 300 K the gap is too wide for the sums to give them.", "The highest power factor is sought among the dopings of 10¹⁷ to 10²¹ per cm³ that give the coefficient the carriers' own sign, and leave the Fermi level within 0.5 eV of the gap. At 600 and 900 K it is still rising at one of those limits. At 300 and 600 K its coefficient is under 100 μV/K in size, so the carriers' own conduction of heat would leave a poor thermoelectric.", "The remaining notes are on the crystal's structure and ground state.", "The crystal's relaxation began in space group C2/m with 2 atoms in the primitive cell, and ended within 0.03 Å of the higher symmetry of space group P-3m1.", "The crystal lies 53 meV per atom above another structure of this formula, in space group P2/c.", "In r²SCAN+rVV10, a gap as narrow as this crystal's is often half the real one, or less."]}, "run_times": {"this_property": ["r²SCAN single point, 2 runs (2 atoms): 4 s (196 k-points) and 7 s (972 k-points) on 4 vCPUs (AMD EPYC).", "r²SCAN single point with band energies, 3 runs (2 atoms, 480 k-points): from 5 s (bands at 76 k-points) to 10 s (bands at 692 k-points) on 4 vCPUs (AMD EPYC), summing to 21 s.", "r²SCAN+SOC single point with band energies, 6 runs (2 atoms, 400 k-points): from 12 s (bands at 8 k-points) to 30 s (bands at 262 k-points) on 4 vCPUs (Intel Xeon), summing to 2.1 min.", "Gaussian-process model of a hybrid's correction to the bands, 3 runs: 1 to 2 s each on 4 vCPUs (AMD EPYC), summing to 5 s.", "HSE06+SOC single point with band energies, 2 runs (2 atoms, 196 k-points, light settings): 26 s (bands at 20 k-points) and 28 s (bands at 28 k-points) on 16 vCPUs (Intel Xeon).", "BoltzTraP2, band interpolation and Boltzmann transport (2 atoms, 2 bands, 797 irreducible k-points): 16 s on 4 vCPUs (AMD EPYC).", "BoltzTraP2, band interpolation and search for valleys (2 atoms, 2 bands, 797 irreducible k-points): 15 s on 4 vCPUs (AMD EPYC).", "Together these used 27 vCPU-minutes."]}}